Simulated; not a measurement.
{"formula": "SrMoON2", "space_group": "Pmc2_1", "property": "orbital make-up of the electronic states", "method": {"name": "r²SCAN, with Löwdin's projections of the states", "program": "our DFT code", "known_error": "In our tests on 61 crystals, our DFT code and VASP agreed within 0.05 eV on a centre and 1 point on a share nine times in ten, but another choice of orbitals often changes a share by 10 to 60% of itself, and typically moves a centre by 0.1 eV, or by 0.3 for an early metal's d and 0.7 for a metal's p."}, "notes": ["Our DFT code projects the states on free atoms' orbitals, made orthogonal by Löwdin's method, and our own script averages over energy, so counts and shares are approximate.", "A shell's centre is the mean energy of the middle 80% of its filled states, over all its element's atoms, and its marks are the means around their 10% and 90% points. Its count includes its share of the bonds, so a formally empty shell has one too.", "What a shell has below the lowest energy that is counted, as in the 2s bands of N, O and F, is left out, so its count can be short.", "Energies are from the valence-band top, and states are counted down to −12 eV. A shell may have gaps between its marks, so its centre is a mean and needn't be a level. Weight in a distant band can pull a mark far out, and the centre too.", "The shares of the highest filled and the lowest empty state are means over any states that are degenerate with them. Those within 0.3 eV can differ, since a flatter band nearby can outweigh that state.", "The rest of the states lies in shells that aren't named, such as most elements' outer s, or in no orbital, as between the atoms. Most metals' empty p shells aren't projected on, so their neighbours' counts and shares take in part of that weight.", "The empty d shell of Sr is projected on for the shares, and not for the counts.", "The d shell of Sr is wide enough to take in part of the neighbours' states, so its weight in the filled states can be too high."], "structure": {"cell": {"a": 3.722, "b": 6.117, "c": 5.998}, "sites": [["Sr", "2a", 0, 0.1788, 0], ["Mo", "2b", 0.5, 0.3084, 0.5], ["O", "2b", 0.5, 0.0732, 0.7069], ["N", "2a", 0, 0.2495, 0.4242], ["N", "2b", 0.5, 0.4573, 0.1677]], "relaxed_in": "r²SCAN", "starting_structure": "a calculated one from the Open Quantum Materials Database"}, "values": {"filled_shells": {"Mo 4d": {"electrons_per_atom": 3.7, "centre_eV": -4.39, "lower_mark_eV": -5.4, "upper_mark_eV": -2.1}, "O 2p": {"electrons_per_atom": 5.0, "centre_eV": -3.4, "lower_mark_eV": -5.2, "upper_mark_eV": -1.5}, "N 2p": {"electrons_per_atom": 4.1, "centre_eV": -2.7, "lower_mark_eV": -5.1, "upper_mark_eV": -0.5}}, "shares_within_0.3_eV_of_the_valence_band_top_percent": {"N 2p": 77, "O 2p": 13, "Mo 4d": 5, "Sr 4d": 3, "the rest": 2}, "shares_within_0.3_eV_of_the_conduction_band_bottom_percent": {"Mo 4d": 72, "O 2p": 17, "N 2p": 6, "Sr 4d": 2, "the rest": 2}, "shares_of_the_highest_filled_state_percent": {"N 2p": 77, "O 2p": 16, "Mo 4d": 4, "Sr 4d": 2, "the rest": 2}, "shares_of_the_lowest_empty_state_percent": {"Mo 4d": 77, "O 2p": 18, "Sr 4d": 2, "N 2p": 1, "the rest": 1}}, "ground_state": {"method": "r²SCAN", "program": "our DFT code", "energy_above_hull_meV_per_atom": 29, "magnetic_order": "none"}, "notes_on_the_results": {"notes": ["The remaining notes are on the crystal's structure and ground state.", "At its size, the gap in r²SCAN is typically 20 to 40% too narrow, by our tests, and can be under half the real one."]}, "run_times": {"this_property": ["Our DFT code, r²SCAN single point with density of states, 2 runs (10 atoms, 200 k-points, 1,350-point k-mesh for the density of states): 13 to 30 s each on 16 vCPUs.", "Of these, the runs added for the analysis of the shells (methods run: r²SCAN) used 8.0 vCPU-minutes.", "Of these, the runs added for the analysis of the band edges (methods run: r²SCAN) used 3.5 vCPU-minutes.", "A calculation may also rest on runs that weren't added for it."]}}